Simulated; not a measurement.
{"formula": "Ti5Ru4Rh", "space_group": "P4/mmm", "property": "electron–phonon coupling and superconductivity", "method": {"name": "Harmonic phonons and their coupling to the electrons by linear response in r²SCAN, without spin–orbit coupling, and then the isotropic Eliashberg equations, with an assumed μ* of 0.13, the conventional value (arXiv:cond-mat/9604124), which we take at the phonons' root mean square energy", "program": "dft", "known_error": "In our tests on 39 superconductors it gave 0.3 to 5.5 times the measured transition temperature, and typically 1.3 times, on 20 its λ was typically 1.5 times the value inferred from experiment, and a few metals that hardly superconduct, or don't, got transitions of up to 12 K."}, "notes": ["The mesh of phonons stands for a supercell 12 Å wide. The electrons' smearing of 0.4 eV, with which the phonons were calculated, can hide a weak charge-density wave. For the sums over the Fermi surface, the phonons and their coupling were interpolated onto a much denser mesh.", "The anisotropic transition temperature is from equations that let the gap vary over the Fermi surface, and follow the density of states away from the Fermi level.", "A transition temperature of zero means that none was found down to 0.1 K."], "caution": "Some of these results are doubtful; see the notes after them.", "values": {"electron_phonon_coupling_lambda": 0.33, "lambda_by_the_element_that_moves": {"Ti": 0.12, "Ru": 0.09, "Rh": 0.12}, "three_lowest_branches_share_of_lambda_percent": 42, "most_strongly_coupled_share_of_the_zone_that_gives_half_of_lambda_percent": 42, "superconducting_temperature_K": 0.0, "superconducting_temperature_at_other_mu_star_K": {"0.10": 0.23, "0.16": 0}, "superconducting_temperature_anisotropic_K": 0.17, "sommerfeld_coefficient_with_phonon_enhancement_mJ_per_K2_per_mol_of_formula_units": 13, "states_of_both_spins_at_fermi_level_per_eV_per_atom": 0.4, "plasma_energy_eV": 3.9, "root_mean_square_fermi_speed_1e6_m_per_s": 0.46, "coupling_weighted_logarithmic_mean_phonon_energy_meV": 19, "coupling_weighted_root_mean_square_phonon_energy_meV": 23, "lambda_times_mean_square_phonon_energy_meV2": 170, "phonon_energy_below_which_half_of_lambda_lies_meV": 20, "highest_phonon_energy_meV": 46}, "structure": {"cell": {"a": 3.075, "c": 15.295}, "sites": [["Ti", "1a", 0, 0, 0], ["Ti", "2g", 0, 0, 0.1992], ["Ti", "2g", 0, 0, 0.3979], ["Ru", "2h", 0.5, 0.5, 0.1001], ["Ru", "2h", 0.5, 0.5, 0.3009], ["Rh", "1d", 0.5, 0.5, 0.5]], "relaxed_in": "r²SCAN", "starting_structure": "a calculated one from the Alexandria database"}, "ground_state": {"method": "r²SCAN", "program": "dft", "energy_above_hull_meV_per_atom": 3, "magnetic_order": "none"}, "notes_on_the_results": {"notes": ["With an eighth of the points on the mesh for the Fermi surface, λ comes out 2% higher. The full mesh's density of states is within 3% of the converged one. The phonons' own mesh wasn't refined. At q = (0, 0, 0.5), q = (0.5, 0, 0.5) and q = (0.5, 0.5, 0.5) in the reciprocal axes of the cell that is given, where a distortion would double the primitive cell, the phonons are merely interpolated, so an instability there could be missed.", "A run warned that the anisotropic equations gave gaps of both signs. An assumed μ* can then stand for too little repulsion, so their transition temperature may be too high."]}, "run_times": {"this_property": ["r²SCAN single point, 2 runs (10 atoms): 8 s (64 k-points) and 26 s (676 k-points) on 4 vCPUs (Intel Xeon).", "r²SCAN relaxation (10 atoms, 288 k-points, 4 steps): 12 s on 16 vCPUs (Intel Xeon).", "r²SCAN DFPT electron–phonon coupling with its ground state, Boltzmann resistivity and Eliashberg equations (10 atoms, 432 k-points, 16-point q-mesh, 8,192-point fine k- and q-mesh): 26 min on 60 vCPUs (Intel Xeon).", "Together these used 26 vCPU-hours."]}}